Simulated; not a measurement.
{"formula": "Ru2OBr8", "space_group": "C2/m", "property": "spin–orbit splittings at the band edges", "method": {"name": "r²SCAN with spin–orbit coupling", "program": "dft", "known_error": "In our tests on 11 semiconductors with no atom heavier than tellurium, r²SCAN's split-off energies were typically 5% under the measured ones (in Carrier and Wei, arXiv:cond-mat/0403409), while its gaps are usually too narrow, and its spin splittings have had only one test against measurement (Sakano et al., arXiv:1205.3005)."}, "notes": ["The bands, and so the gap, were made self-consistent with spin–orbit coupling, with no atom moved.", "The crystal has an inversion, which with time reversal keeps every level twofold, so no band's spins are split.", "Coordinates of k are in the reciprocal axes of the conventional cell."], "caution": "The crystal's structure or ground state is in some doubt; see the notes after the results.", "values": {"r²SCAN_gap_without_the_coupling_eV": 0.46, "r²SCAN_gap_with_the_coupling_eV": 0.41, "valence_top_at": "zone-boundary point k = (1, 0, 0)", "conduction_bottom_at": "near k = (0.08, 0.08, 0.36)", "valence_spin_splitting_meV": 0, "valence_spin_splitting_coefficient_α_eV_Å": 0, "conduction_spin_splitting_meV": 0, "conduction_spin_splitting_coefficient_α_eV_Å": 0}, "structure": {"cell": {"a": 16.621, "b": 9.775, "c": 3.738, "beta": 101.8}, "sites": [["Ru", "4i", 0.1099, 0, 0.0821], ["O", "2a", 0, 0, 0], ["Br", "4i", 0.259, 0, 0.2338], ["Br", "4i", 0.4306, 0, 0.0128], ["Br", "8j", 0.1149, 0.1752, 0.5876]], "relaxed_in": "r²SCAN+rVV10", "starting_structure": "a calculated one from the Alexandria database"}, "ground_state": {"method": "r²SCAN+rVV10", "program": "dft", "energy_above_hull_meV_per_atom": 34, "magnetic_order": "none"}, "notes_on_the_results": {"notes": ["Without the coupling, neither edge is a threefold level that lies clear of the other bands, so no split-off energy is given.", "The remaining notes are on the crystal's structure and ground state.", "In r²SCAN+rVV10, a gap as narrow as this crystal's is often half the real one, or less."]}, "run_times": {"this_property": ["r²SCAN single point, 2 runs (11 atoms): 5 s (40 k-points) and 16 s (144 k-points) on 4 vCPUs (Intel Xeon).", "r²SCAN single point with band energies, 2 runs (11 atoms, 80 k-points): 4 s (bands at 68 k-points) and 9 s (bands at 147 k-points) on 16 vCPUs.", "r²SCAN single point with band energies (11 atoms, 80 k-points, bands at 8 k-points): 13 s on 4 vCPUs (Intel Xeon).", "r²SCAN+SOC single point with band energies (11 atoms, 63 k-points, with a search for the band edges over many further k-points): 6 s on 16 vCPUs (AMD EPYC).", "Together these used 7.3 vCPU-minutes."]}}